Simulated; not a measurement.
{"formula": "Sr2ZrGeO6", "space_group": "Fm-3m", "property": "elastic stiffness", "method": {"name": "r²SCAN, from the stresses under strains of about 1% with the atoms relaxed, at 0 K", "program": "dft", "known_error": "In our tests of r²SCAN on semiconductors and insulators without moments, the bulk modulus was typically 6% from the measured one (167 crystals), and the shear modulus 4%, mostly too high (57)."}, "notes": ["The constants are the independent ones, in Voigt's notation.", "The first three moduli are a polycrystal's, as Hill's means of Reuss's and Voigt's bounds, and they give the sound speeds and the Debye temperature. The hydrostatic bulk modulus is a single crystal's, in the limit of zero pressure. The minimum conductivity is Cahill's estimate of what vibrations alone would carry in the same solid fully disordered, at high temperature, and isn't the crystal's.", "An elastically stable crystal can still have unstable vibrations.", "The remaining notes are on the crystal's structure and ground state.", "The gap in r²SCAN is typically 20 to 30% too narrow, by our tests."], "values": {"bulk_modulus_GPa": 184, "shear_modulus_GPa": 109, "young_modulus_GPa": 272, "poisson_ratio": 0.25, "elastically_stable": true, "elastic_constants_GPa": {"C11": 334, "C12": 109, "C44": 106}, "density_g_per_cm3": 5.81, "hydrostatic_bulk_modulus_GPa": 184, "bulk_modulus_bounds_GPa": [184, 184], "shear_modulus_bounds_GPa": [109, 109], "universal_anisotropy_index": 0.01, "bulk_over_shear_modulus": 1.69, "young_moduli_along_x_y_z_GPa": [280, 280, 280], "linear_compressibilities_along_x_y_z_per_TPa": [1.82, 1.82, 1.82], "longitudinal_sound_speed_km_per_s": 7.52, "transverse_sound_speed_km_per_s": 4.33, "mean_sound_speed_km_per_s": 4.8, "debye_temperature_K": 617, "minimum_lattice_thermal_conductivity_W_per_m_K": 1.7}, "structure": {"cell": {"a": 7.925}, "sites": [["Sr", "8c", 0.25, 0.25, 0.25], ["Zr", "4a", 0, 0, 0], ["Ge", "4b", 0.5, 0.5, 0.5], ["O", "24e", 0.2611, 0, 0]], "relaxed_in": "r²SCAN", "starting_structure": "a calculated one from the Materials Project"}, "ground_state": {"method": "r²SCAN", "program": "dft", "energy_above_hull_meV_per_atom": 5, "magnetic_order": "none"}, "run_times": {"this_property": ["r²SCAN relaxation in a fixed cell for the elastic constants, 2 runs (10 atoms, 5×5×5 k-mesh, 4 steps): 16 s each on 4 vCPUs (AMD EPYC)."]}}